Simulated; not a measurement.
{"fragment": "CO", "formula": "CO", "covered_by": "CO*, 6 in the cell, or 5.7 a nm²", "face": "δ-Ni₂Si(100)", "about": "Part of a network of reactions for the thermal atomic layer deposition of Ni2Si on itself. The slab was cut from the crystal at rev-vdW-DF2's lattice (a = 5.016, b = 3.715, c = 7.040 Å), and is 6.9 Å thick, with its lowest 44% of atoms held and Ni outermost. In rev-vdW-DF2 it had the lowest surface energy, by only 1 to 3%, of 57 endings of 9 low-index faces that aren't polar, each in its smallest cell, at chemical potentials midway between those of the film's equilibria with its two neighbouring solids. In rev-vdW-DF2's tests of this slab with Cl, CO and an adatom, a finer k-mesh than the energies' moved an energy of adsorption by up to 0.007 eV (0.5%), a wider cell (where the site was the same) by 0.009 eV (0.7%), and more held layers by 0.07 eV (5.0%), where the percentages are of those energies' mean size. The film is taken to be this form of the crystal, though it may grow in another, or be amorphous.", "method": "Plane-wave PAW DFT in our DFT code. rev-vdW-DF2 made the structures and vibrations, from starts that learned potentials proposed, and r²SCAN+rVV10, optB88-vdW and RPBE are single points on those structures. optB88-vdW is close kin to rev-vdW-DF2, so their agreement shows little. RPBE has no dispersion, so it binds large fragments too weakly, to the slab and to each other. A star marks what is adsorbed. Energies are electronic, with no zero-point energy unless they say so. PET-MAD ran with D3 dispersion. The slab is Ni48Si24, with its lowest 32 atoms held, in a cell of 1.05 nm² by 22.5 Å, with a dipole correction. Its k-mesh is 2×2 shifted for structures and 3×3 for energies, which are extrapolated from a Gaussian smearing of 0.2 eV. Each energy had a search for lower electronic states. rev-vdW-DF2's also tested for a magnet, and the other methods have spin only where it found one. In a bond or a structure the slab's atoms are marked (s) and the layer's (l), and z is from the slab's highest atom under the layer alone. Atoms count as bonded within 1.22 times the sum of their covalent radii plus 0.1 Å, and hollows of different stacking aren't told apart. Wavenumbers are with the slab held still, so by the reduced mass the stretch of a bond to one of its atoms is too low, by up to about half where that atom is much the lighter. The layer is held still too, so the stretch of a heavy atom's bond to one of its light atoms can be several times too low. The layer's copies are spectators, and whatever the equation names is added to them. Every structure has that same count, which stay whole on the slab but are arranged anew, and its energy is taken against the layer alone, as its own search arranged it, which needn't be the lowest way. What is added can squeeze the spectators into the rest of a small cell, which can cost more than on a wide face at this coverage. Only a metal atom that is added, bare or in a complex, may bond to spectators, and not if one of its ligands is their like. Any other bond to one counts as another species, and so as another step. Whether such a layer would form, or last at a process's temperature, isn't tested here.", "the_layer_alone_in_rev-vdW-DF2": {"copies_by_their_bonds": {"C to 1 Ni": 6}}, "known_errors": ["Against 9 binding energies of H, O and small molecules on Ru, Rh and Ir, derived from measurements, the mean absolute error was 0.33 eV (29% of the mean size) in rev-vdW-DF2, 0.49 (43%) in r²SCAN+rVV10, 0.33 (29%) in optB88-vdW and 0.29 (25%) in RPBE. In rev-vdW-DF2, all of them were too strong. RPBE's error is mostly that of NH₃ and two alkanes, which it binds too weakly or not at all. In rev-vdW-DF2, 7 differences between them of over 0.2 eV (0.61 on average) were 25% off, and 100% had the right sign. So rev-vdW-DF2 missed our pass mark (0.2 eV and 25%, with differences under 50% off and 85% right in sign). Trends between faces are barely tested. No measured case had a halogen, a precursor or a large ligand, or was on Mo or a compound.", "That check is of clean faces. Among spectators only two values were checked, water's binding among O on Ru and CO's barrier to burning among O on Rh (with 0.44 of a layer, against the measured 0.5), and the mean absolute error was 0.18 eV (20% of the mean size) in rev-vdW-DF2, 0.33 (37%) in r²SCAN+rVV10, 0.18 (21%) in optB88-vdW and 0.27 (30%) in RPBE. These are too few for a pass.", "A lower arrangement may exist. A fragment that is no step's reactant has seldom had such a start.", "Of 161 random states and tops on covered faces, a search twice as long from another seed found one lower by over 0.1 eV for 29 (18%), by 1.12 eV at most, and only a higher one for 25. It found one for 1 of the 2 that had none.", "In 14 random cases with no spin in the narrower cells, VASP's r²SCAN+rVV10 gave the saddles' heights over their two ends within 0.008 eV of this program's on average (1.0% of their mean size), and 0.04 eV at worst."], "search": "The learned potential PET-MAD relaxed 64 starts, and then 32 changes to the lowest. Another learned potential relaxed the lowest again. DFT relaxed 3 of the proposed structures.", "reaction": "CO(g) → CO*", "its_energy_eV": {"covered": {"rev-vdW-DF2": -1.49, "r²SCAN+rVV10": -1.62, "optB88-vdW": -1.49, "RPBE": -1.06, "range": "0.56 eV, 40% of their mean size (0.13 eV without RPBE)", "signs": "agree"}, "clean": {"rev-vdW-DF2": -1.84, "r²SCAN+rVV10": -2.01, "optB88-vdW": -1.78, "RPBE": -1.5}}, "rise_from_the_clean_face_eV": {"rev-vdW-DF2": 0.35, "r²SCAN+rVV10": 0.39, "optB88-vdW": 0.3, "RPBE": 0.45, "range": "0.15 eV, 40% of their mean size (0.09 eV without RPBE)", "signs": "agree"}, "in_rev-vdW-DF2": {"bonded": "C to 1 Ni", "bonded_on_the_clean_face": "C to 1 Ni", "bonds_to_the_slab_Å": {"C1–Ni(s)": [1.77]}, "own_bonds_Å": {"C1–O2": 1.15}, "bader_charge_e": -0.16, "bader_charges_e": {"C1": 0.93, "O2": -1.09}, "work_function_eV": {"the_layer_alone": 5.7, "with_it": 5.73}, "wavenumbers_cm-1": "43 71 358 392 399 2014", "to_the_nearest_spectators_Å": ["C1–C(l) 3.24", "O2–O(l) 3.45", "C1–C(l) 3.68"], "structure_Å": "C1 0.00 0.00 1.39; O2 0.12 0.13 2.52; Ni(s) -0.19 -0.22 -0.36; C(l) -2.17 -2.39 1.74; O(l) 2.52 2.58 2.87; C(l) 2.67 -2.52 1.36"}, "run_times": ["a search for a fragment's layers with the learned potential PET-MAD (112 atoms): 4,357 s on 16 vCPUs (AMD EPYC).", "anneals by molecular dynamics, and relaxations with a learned potential, and not DFT (84 atoms): 110 s on one shared H100.", "relaxations with a learned potential, and not DFT, 2 runs (84 to 86 atoms): 1 to 2 s each on one shared H100.", "rev-vdW-DF2 relaxation of a slab in our DFT code, 8 runs (84 to 86 atoms): 111 to 309 s each on 16 vCPUs (AMD EPYC, Intel Xeon).", "rev-vdW-DF2 single point on a slab in our DFT code, with a search for lower electronic states, 3 runs (84 to 86 atoms): 34 to 335 s each on 16 vCPUs (AMD EPYC).", "a search for a fragment's poses with the learned potential PET-MAD (74 atoms): 213 s on 16 vCPUs (AMD EPYC).", "a search for a fragment's poses among spectators with the learned potential PET-MAD (86 atoms): 433 s on 16 vCPUs (Intel Xeon).", "r²SCAN+rVV10 single point on a slab in our DFT code, with a search for lower electronic states, 2 runs (84 to 86 atoms): 180 to 208 s each on 16 vCPUs (AMD EPYC, Intel Xeon).", "optB88-vdW single point on a slab in our DFT code, with a search for lower electronic states, 2 runs (84 to 86 atoms): 60 to 62 s each on 16 vCPUs (AMD EPYC, Intel Xeon).", "RPBE single point on a slab in our DFT code, with a search for lower electronic states, 2 runs (84 to 86 atoms): 29 to 42 s each on 16 vCPUs (AMD EPYC).", "rev-vdW-DF2 force constants of an adsorbate by finite differences in our DFT code (86 atoms): 239 s on 16 vCPUs (Intel Xeon)."]}